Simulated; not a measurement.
{"formula": "Cs2Li3I5", "space_group": "C2/m", "property": "Seebeck coefficient against doping and temperature", "of": {"carriers": "holes"}, "method": {"name": "Boltzmann equation at a constant relaxation time, on r²SCAN's bands with spin–orbit coupling and without rVV10", "program": "The DFT code and BoltzTraP2 26.3.1", "known_error": "In our only tests with gaps over 1 eV in r²SCAN, on three oxides and TiCoSb, whose gaps reach 2.2 eV, it fell short of all 14 measured coefficients, typically by a third."}, "notes": ["BoltzTraP2 interpolated the bands from 186 k-points that symmetry leaves distinct, and misses further points near the edges by about 2 meV.", "Each mass is that of one parabolic band with as many holes and the same conductivity or Seebeck coefficient.", "The values without an axis are for grains of all orientations side by side. In so low a symmetry the axes are the conductivity's principal ones, which are found anew at each doping and temperature.", "While one sign of carrier conducts, the coefficient depends on how the relaxation time changes with energy, and not on its length. The second set of values has scattering in proportion to the density of states, which in doped crystals missed measurements by more, nearly always falling short, and sometimes had the wrong sign.", "The highest power factor is sought among the dopings of 10¹⁷ to 10²¹ per cm³ that give the coefficient the carriers' own sign, and leave the Fermi level within 0.5 eV of the gap.", "Doping only moves the Fermi level in the static crystal's bands, which is crude at 10²¹ per cm³. Phonon drag and polarons are left out, and whether the crystal can be so doped or so heated isn't calculated.", "The remaining notes are on the crystal's structure and ground state.", "The gap of a halide in r²SCAN+rVV10 is typically 25 to 35% too narrow, by our tests.", "With spin–orbit coupling a gap in r²SCAN+rVV10 is usually too narrow, so it needn't be nearer the real one than the gap without."], "values": {"net_doping_per_cm3": [1e+18, 1e+19, 1e+20, 1e+21], "seebeck_coefficient_microvolt_per_K": {"300 K": [518, 323, 149, 42], "600 K": [627, 429, 239, 86], "900 K": [693, 495, 300, 128]}, "seebeck_coefficient_with_scattering_by_density_of_states_microvolt_per_K": {"300 K": [444, 250, 83, -17], "600 K": [547, 350, 160, 6], "900 K": [613, 415, 220, 44]}, "seebeck_coefficient_by_axis_microvolt_per_K": {"best conducting": {"300 K": [519, 323, 148, 30], "600 K": [618, 420, 229, 62], "900 K": [674, 476, 280, 96]}, "second": {"300 K": [521, 326, 156, 72], "600 K": [655, 458, 270, 132], "900 K": [738, 540, 346, 178]}, "third": {"300 K": [515, 320, 146, 38], "600 K": [623, 425, 235, 88], "900 K": [692, 494, 299, 130]}}, "conductivity_over_relaxation_time_1e18_per_ohm_m_s": {"300 K": [0.023, 0.23, 2.0, 11], "600 K": [0.015, 0.15, 1.4, 8.5], "900 K": [0.01, 0.099, 0.95, 6.7]}, "conductivity_over_relaxation_time_by_axis_1e18_per_ohm_m_s": {"best conducting": {"300 K": [0.044, 0.43, 3.8, 19], "600 K": [0.028, 0.28, 2.6, 14], "900 K": [0.017, 0.17, 1.6, 10]}, "second": {"300 K": [0.013, 0.13, 1.2, 8.1], "600 K": [0.0099, 0.098, 0.93, 7.3], "900 K": [0.0077, 0.077, 0.75, 6.4]}, "third": {"300 K": [0.011, 0.11, 0.98, 4.6], "600 K": [0.0073, 0.073, 0.67, 3.9], "900 K": [0.0047, 0.047, 0.45, 3.1]}}, "fermi_level_below_the_valence_band_top_eV": {"300 K": [-0.09, -0.03, 0.05, 0.19], "600 K": [-0.26, -0.14, -0.01, 0.16], "900 K": [-0.46, -0.28, -0.09, 0.12]}, "conductivity_mass_in_electron_masses": {"300 K": [1.2, 1.2, 1.4, 2.7], "600 K": [1.9, 1.9, 2.0, 3.3], "900 K": [2.8, 2.8, 3.0, 4.2]}, "seebeck_mass_in_electron_masses": {"300 K": [1.2, 1.2, 1.3, 1.4], "600 K": [1.4, 1.4, 1.4, 1.5], "900 K": [1.6, 1.6, 1.6, 1.6]}, "highest_power_factor_over_relaxation_time_1e10_W_per_m_K2_s": {"300 K": 4.4, "600 K": 9.2, "900 K": 12}, "doping_at_that_power_factor_per_cm3": {"300 K": 1e+20, "600 K": 3e+20, "900 K": 5e+20}, "seebeck_coefficient_at_that_power_factor_microvolt_per_K": {"300 K": 140, "600 K": 168, "900 K": 178}, "gap_of_these_bands_eV": 4.39}, "structure": {"cell": {"a": 16.652, "b": 4.653, "c": 10.834, "beta": 115.58}, "sites": [["Cs", "4i", 0.1841, 0, 0.7256], ["Li", "2a", 0, 0, 0], ["Li", "4i", 0.4489, 0, 0.7071], ["I", "2d", 0, 0.5, 0.5], ["I", "4i", 0.1418, 0, 0.3079], ["I", "4i", 0.3972, 0, 0.0588]], "relaxed_in": "r²SCAN+rVV10", "starting_structure": "a calculated one from the Materials Project"}, "ground_state": {"method": "r²SCAN+rVV10", "program": "dft", "energy_above_hull_meV_per_atom": 0, "magnetic_order": "none"}, "notes_on_the_results": {"notes": ["The bands have a gap of 4.39 eV, against a gap of 4.65 eV without spin–orbit coupling.", "Within 0.3 eV of their top, the valence bands have maxima at Γ (one valley), at Γ (one valley, 0.19 eV lower) and at the zone-boundary point k = (1, 0, −0.5) (one valley, 0.30 eV lower). Here k is in the reciprocal axes of the conventional cell. Valleys with a barrier of under 15 meV between them count as one."]}, "run_times": {"this_property": ["r²SCAN single point, 2 runs (10 atoms): 10 s (30 k-points) and 18 s (108 k-points) on 4 vCPUs (AMD EPYC).", "r²SCAN single point with band energies (10 atoms, 30 k-points, bands at 63 k-points): 10 s on 16 vCPUs (AMD EPYC).", "r²SCAN single point with band energies (10 atoms, 30 k-points, bands at 10 k-points): 12 s on 4 vCPUs (AMD EPYC).", "r²SCAN+SOC single point with band energies, 3 runs (10 atoms, 30 k-points): from 18 s (bands at 35 k-points) to 39 s (bands at 92 k-points) on 16 vCPUs (AMD EPYC), summing to 94 s.", "BoltzTraP2, band interpolation and Boltzmann transport (10 atoms, 14 bands, 186 irreducible k-points): 4 s on 4 vCPUs (Intel Xeon).", "BoltzTraP2, band interpolation and search for valleys (10 atoms, 14 bands, 186 irreducible k-points): 2 s on 4 vCPUs (Intel Xeon).", "Together these used 31 vCPU-minutes."]}}